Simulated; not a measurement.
{"formula": "CsCaVO4", "space_group": "P2_1/m", "property": "effective masses", "method": {"name": "r²SCAN without spin–orbit coupling or phonons, as the bare bands' conductivity masses, averaged over each edge's carriers at 300 K", "program": "The DFT code and BoltzTraP2 26.3.1"}, "notes": ["A carrier's mass is the harmonic mean over directions.", "The distance to the next band is the least at one k-point, among the states within 0.1 eV of the edge.", "Coordinates of k are in the reciprocal axes of the conventional cell.", "The remaining notes are on the crystal's structure and ground state.", "In a chromate or an alkali metal's vanadate, the gap in r²SCAN can be too wide, as four were by 15 to 23% in our tests."], "caution": "Some of these results are doubtful; see the notes after them.", "values": {"electron_mass_mₑ": 6.6, "electron_masses_by_direction_mₑ": {"at 4° from a": 4.6, "along b": 5.4, "at 4° from the normal to the ab plane": 18}, "electron_density_of_states_mass_mₑ": 6.7, "effective_density_of_conduction_states_at_300_K_per_cm3": 4.4e+20, "conduction_bottom_at": "Γ", "distance_to_the_next_conduction_band_eV": 0.0, "hole_mass_mₑ": 16, "hole_masses_by_direction_mₑ": {"along b": 12, "at 8° from a": 16, "at 8° from the normal to the ab plane": 25}, "hole_density_of_states_mass_mₑ": 15, "effective_density_of_valence_states_at_300_K_per_cm3": 1.4e+21, "valence_top_at": "near k = (0.32, 0, 0.1)", "distance_to_the_next_valence_band_eV": 0.0}, "structure": {"cell": {"a": 5.83, "b": 5.948, "c": 7.917, "beta": 107.26}, "sites": [["Cs", "2e", 0.2134, 0.25, 0.4347], ["Ca", "2e", 0.2913, 0.25, 0.957], ["V", "2e", 0.7486, 0.25, 0.8501], ["O", "2e", 0.9235, 0.25, 0.7106], ["O", "2e", 0.9442, 0.25, 0.0554], ["O", "4f", 0.4425, 0.5232, 0.1728]], "relaxed_in": "r²SCAN", "starting_structure": "a calculated one from the Alexandria database"}, "ground_state": {"method": "r²SCAN", "program": "dft", "energy_above_hull_meV_per_atom": 0, "magnetic_order": "none"}, "notes_on_the_results": {"on_the_method": {"known_error": "We have no test on bands as narrow as its electrons' and holes', whose masses depend strongly on the functional, and whose real carriers often hop as small polarons."}}, "run_times": {"this_property": ["r²SCAN single point with band energies, 4 runs (14 atoms, 36 k-points): from 7 s (bands at 63 k-points) to 18 s (bands at 320 k-points) on 16 vCPUs (AMD EPYC), summing to 54 s.", "r²SCAN single point with band energies, 2 runs (14 atoms, 36 k-points): 12 s (bands at 19 k-points) and 12 s (bands at 1 k-point) on 4 vCPUs (Intel Xeon).", "BoltzTraP2, band interpolation and Boltzmann transport (14 atoms, 10 bands, 328 irreducible k-points): 8 s on 4 vCPUs (AMD EPYC).", "Together these used 17 vCPU-minutes."]}}